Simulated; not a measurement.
{"title": "BH₃(g) → BH₂* + H*, at the two atoms of one dimer (bare Ge and bare Ge) on Si(001)-2×1, with its top three layers of Ge", "sort": "dissociative adsorption", "process": "epitaxy on Si from the vapour, or its doping, pretreatment or contamination", "equation": "BH₃(g) → BH₂* + H*", "surface": "Si(001)-2×1, with its top three layers of Ge: rows of dimers, eight to a cell. It is clean. The site is the two atoms of one dimer (Ge and Ge), which are bare. In the equation, * marks a group on the surface.", "molecules": ["borane"], "series": [{"series": "dissociative adsorption, as the top layers change (reaction: BH₃(g) → BH₂* + H*; crystal: Si; face: (001)-2×1; cover of the other sites: none; site: the two atoms of one dimer)", "what_changes": "the top layers", "here": "with its top three layers of Ge, at the two atoms of one dimer (bare Ge and bare Ge)"}, {"series": "dissociative adsorption, as the reaction changes (crystal: Si; face: (001)-2×1; cover of the other sites: none; top layers: with its top three layers of Ge; at the two atoms of one dimer (bare Ge and bare Ge))", "what_changes": "the reaction", "here": "BH₃(g) → BH₂* + H*"}], "method": {"slab": "The slab has 7 atomic layers, and was built at the bulk's r²SCAN+rVV10 lattice constants. Its lowest two layers are held, as is the underside's ending of H. The top's reconstruction and cover were chosen, and weren't tested against others. For this record DFT relaxed all but the 64 held atoms of the slab's 144 (Ge₄₈Si₆₄H₃₂), in a periodic cell of 15.37 by 15.37 Å at 90° (2.36 nm²) that is 25 Å high.", "dft": "Plane-wave PAW DFT in our DFT code, with a cutoff of 510 eV (around which the plane waves fade out), the single k-point (0.25, 0.25), Gaussian smearing of 0.02 eV and a dipole correction. Each gas is one molecule in a box, at the same cutoff. Structures were converged on r²SCAN+rVV10's own forces, to 0.03 eV/Å unless a doubt says otherwise, by our optimiser, in which a learned potential only chooses the next point. Each energy is then a single point with a search for lower electronic states, magnetic ones included. The values in HSE06-D3(BJ), rev-vdW-DF2 and RPBE are such single points on r²SCAN+rVV10's structures, and not those methods' own minima or saddles. RPBE has no dispersion term, so can put a state that dispersion binds, as it does a large adsorbed molecule, far too high.", "search": "Paths were searched with the potential PET-MAD (PET-MAD-S 1.6, learned from r²SCAN without spin), with D3(BJ) added. From 2 choices of reacting atoms it relaxed 210 poses with the bonds half made, tried to climb from 23 of them to saddles, and drove the bonds from 36 other starts, and found 12 paths, repeats included. Some of those tries were on this slab with its other bare atoms of group IV capped by H, since the potential can let them catch the fragments. A saddle from there was only a first guess on the bare slab. 2 of the lowest paths were then tried in DFT. The record gives one that runs downhill from the gas if there is one, and otherwise the lowest, preferring those without side reactions. Each saddle has a negative curvature in DFT, and was followed down on both sides. A lower path, or another reaction altogether, may exist. Any barrier between the gas and the path's start wasn't searched for in DFT.", "zero_point_terms": "They are harmonic, from the vibrations of 10 atoms at and around the reacting bonds, with all the others held. Each is for r²SCAN+rVV10's own states, and needn't suit a method whose value is between others.", "warnings": "The optimiser's points go through the program's interface for dynamics, which can warn of a trajectory's energy whenever the search jumps to an unrelated structure. A real change of electronic state at a given structure shows against its single point, and is then listed as a doubt."}, "known_errors": ["This sort of step missed our check against measurements. Against 3 measured activation energies of hydrides' and HCl's sticking on Si(001) and Ge(001), with zero-point terms added and the lowest of our mechanisms for each, r²SCAN+rVV10 was off by 0.33 eV on average (98% of their mean size), and too low in each. On the same structures the error was 0.26 eV (77%) in HSE06-D3(BJ), 0.21 eV (62%) in rev-vdW-DF2, 0.19 eV (57%) in RPBE. An apparent activation energy of sticking is only a rough measure of the saddle's energy from the gas.", "In 94 random steps of this kind, a second search with two to four times the tries found a path more than 0.1 eV lower, or one with no barrier, in 6, where barriers averaged 1.0 eV. Six slower ones hadn't ended, and neither search can find a mechanism that wasn't among its routes.", "On our structures, mostly of non-metals, VASP's single points repeated 133 of r²SCAN+rVV10's barriers to 0.008 eV on average (1% of their mean size), and 159 reaction energies to 0.012 eV (1%). A finer k-mesh moved such values by under 0.01 eV on average (under 1%), and by 0.17 eV at most.", "Energies are electronic ones, extrapolated to no smearing, with no zero-point, thermal or entropy terms and no spin–orbit coupling. They hold for this slab and coverage, and the slab's size wasn't varied for this case."], "reacting_bonds": {"site_and_mechanism": "BH₂ goes to a surface Ge atom and H to the other", "bonds_to_form": ["B145–Ge11", "H146–Ge12"], "bonds_to_break": ["B145–H146"]}, "outcome": "One saddle was found on the path.", "values": [{"quantity": "barrier", "definition": "The energy of the saddle less that of the path's start.", "eV": {"r²SCAN+rVV10": 0.13, "HSE06-D3(BJ)": 0.14, "rev-vdW-DF2": 0.19, "RPBE": 0.2}, "agreement": "The slab's 3 methods with dispersion span 0.06 eV, or 46% of r²SCAN+rVV10's value.", "zero_point_term_to_add_eV": {"r²SCAN+rVV10": -0.05}}, {"quantity": "saddle's energy from the gas", "definition": "The energy of the saddle less that of the reactants apart. It's negative where the saddle lies below the gas's level.", "eV": {"r²SCAN+rVV10": -1.31, "HSE06-D3(BJ)": -1.28, "rev-vdW-DF2": -0.98, "RPBE": -0.64}, "agreement": "The slab's 3 methods with dispersion agree on the sign, and span 0.33 eV, or 25% of r²SCAN+rVV10's value. RPBE, without dispersion, has the same sign as r²SCAN+rVV10.", "zero_point_term_to_add_eV": {"r²SCAN+rVV10": 0.04}}, {"quantity": "reverse barrier", "definition": "The energy of the saddle less that of the path's end.", "eV": {"r²SCAN+rVV10": 0.14, "HSE06-D3(BJ)": 0.14, "rev-vdW-DF2": 0.18, "RPBE": 0.14}, "agreement": "The slab's 3 methods with dispersion span 0.04 eV, or 29% of r²SCAN+rVV10's value.", "zero_point_term_to_add_eV": {"r²SCAN+rVV10": -0.02}}, {"quantity": "adsorption energy", "definition": "The energy of the path's start less that of the reactants apart. It's negative where the gas binds. In that state Ge11–B145 formed already, though none of the step's bonds has parted. Only places near the reacting sites were searched.", "eV": {"r²SCAN+rVV10": -1.44, "HSE06-D3(BJ)": -1.41, "rev-vdW-DF2": -1.16, "RPBE": -0.84}, "agreement": "The slab's 3 methods with dispersion agree on the sign, and span 0.28 eV, or 19% of r²SCAN+rVV10's value. RPBE, without dispersion, has the same sign as r²SCAN+rVV10.", "zero_point_term_to_add_eV": {"r²SCAN+rVV10": 0.09}}, {"quantity": "reaction energy", "definition": "The energy of the path's end less that of the reactants apart. It's negative where the step releases energy. The product is the minimum in which this path ends, and may not be the lowest.", "eV": {"r²SCAN+rVV10": -1.45, "HSE06-D3(BJ)": -1.42, "rev-vdW-DF2": -1.16, "RPBE": -0.78}, "agreement": "The slab's 3 methods with dispersion agree on the sign, and span 0.29 eV, or 20% of r²SCAN+rVV10's value. RPBE, without dispersion, has the same sign as r²SCAN+rVV10.", "zero_point_term_to_add_eV": {"r²SCAN+rVV10": 0.06}}, {"quantity": "reaction energy to the lowest product found", "definition": "The same equation's energy, to the lowest product of a separate search over sites and conformers, which a learned potential proposed and DFT relaxed. No path to that product was calculated. This case's series take this value. Its route or site, before it relaxed: BH₂ goes to a surface Ge atom and H to the other. In it Ge11 is bonded to B145, Ge23, Ge12 and Ge27; Ge12 is bonded to H146, Ge24, Ge28 and Ge11; B145 is bonded to H148, H147, Ge11 and Ge27; H146 is bonded to Ge12.", "eV": {"r²SCAN+rVV10": -1.67, "HSE06-D3(BJ)": -1.63, "rev-vdW-DF2": -1.35, "RPBE": -0.94}, "agreement": "The slab's 3 methods with dispersion agree on the sign, and span 0.32 eV, or 19% of r²SCAN+rVV10's value. RPBE, without dispersion, has the same sign as r²SCAN+rVV10."}], "rate_constants": {"about": "log₁₀ of rates in s⁻¹ over one saddle at one site, by harmonic transition-state theory. Each takes its method's energies, and r²SCAN+rVV10's quantum vibrations of the atoms that the zero-point terms cover, with those under 50 cm⁻¹ raised to that. The spread is that of the methods with dispersion. It isn't the whole error, since tunnelling, other paths, anharmonic motion and the other atoms' entropy are left out. None is given where a barrier is too low for the theory, or from a molecule that the method binds by under 3kT. They haven't been checked against measurements, and aren't rates of growth or etching.", "tables": [{"of": "From the path's start over the saddle. The molecule can desorb instead, so this doesn't rank gases by how readily they react.", "rates": [{"celsius": 400, "log10_per_second": {"r²SCAN+rVV10": null, "HSE06-D3(BJ)": 12.2, "rev-vdW-DF2": 11.8, "RPBE": 11.7}}, {"celsius": 600, "log10_per_second": {"r²SCAN+rVV10": null, "HSE06-D3(BJ)": null, "rev-vdW-DF2": 12.1, "RPBE": 12.1}}, {"celsius": 800, "log10_per_second": {"r²SCAN+rVV10": null, "HSE06-D3(BJ)": null, "rev-vdW-DF2": 12.3, "RPBE": 12.3}}, {"celsius": 1000, "log10_per_second": {"r²SCAN+rVV10": null, "HSE06-D3(BJ)": null, "rev-vdW-DF2": 12.5, "RPBE": 12.4}}]}, {"of": "Backwards from the path's end over the saddle.", "rates": [{"celsius": 400, "log10_per_second": {"r²SCAN+rVV10": 11.9, "HSE06-D3(BJ)": 11.9, "rev-vdW-DF2": 11.6, "RPBE": 11.9}, "spread_in_decades": 0.3}, {"celsius": 600, "log10_per_second": {"r²SCAN+rVV10": 12.2, "HSE06-D3(BJ)": 12.2, "rev-vdW-DF2": 12.0, "RPBE": 12.2}, "spread_in_decades": 0.2}, {"celsius": 800, "log10_per_second": {"r²SCAN+rVV10": 12.3, "HSE06-D3(BJ)": 12.3, "rev-vdW-DF2": 12.1, "RPBE": 12.3}, "spread_in_decades": 0.2}, {"celsius": 1000, "log10_per_second": {"r²SCAN+rVV10": 12.4, "HSE06-D3(BJ)": 12.4, "rev-vdW-DF2": 12.3, "RPBE": 12.4}, "spread_in_decades": 0.1}]}]}, "states": {"about": "All of these are r²SCAN+rVV10's, unless a key names another method. An atom's number is its place in the cell, and a bonded neighbour is any atom within about 1.3 times the sum of the covalent radii, which at a saddle can be a mere contact. Energies count from the surface before the step, with any arriving gas far away. An imaginary wavenumber is from DFT's curvature along a direction that the optimiser's model gave, so its size is a lower limit. Stiff vibrations are the harmonic ones above 1300 cm⁻¹, of the atoms around the reacting bonds alone. Bader's charges are left out where their basins were doubtful, and on a slab with covalent bonds between like atoms, where their signs can mislead. Löwdin's are on another scale, and are too positive by the electrons that their orbitals miss, as their mean shows. A slab's gap and edges are those of the whole thin slab at its k-points, surface states and underside included, so they aren't the material's own. Those points omit Γ, so they can overstate even the slab's gap, and serve only to compare states. Where a molecule has no bound empty level, its LUMO is a state of its box. The dipole is the whole cell's, and is positive where its positive end is on top.", "in_order": [{"state": "the surface before the step", "is": "a minimum", "bonded_neighbours_Å": {"Ge11": "Ge23 2.49, Ge27 2.49, Ge12 2.51", "Ge12": "Ge24 2.40, Ge28 2.40, Ge11 2.51"}, "loewdin_charges_e": {"Ge11": -0.09, "Ge12": 0.22, "mean of all atoms": 0.04}, "gap_eV": {"r²SCAN+rVV10": 0.83, "HSE06-D3(BJ)": 1.22}, "band_edges_from_the_vacuum_eV": {"r²SCAN+rVV10": {"highest_filled": -5.01, "lowest_empty": -4.18}, "HSE06-D3(BJ)": {"highest_filled": -5.13, "lowest_empty": -3.91}}, "dipole_e_Å": -0.07}, {"state": "the arriving gas", "is": "a molecule of BH₃", "lengths_Å": {"B145–H146": 1.19}, "stiff_vibrations_per_cm": [2560, 2691, 2692], "bonded_neighbours_Å": {"B145": "H147 1.19, H148 1.19, H146 1.19", "H146": "B145 1.19"}, "loewdin_charges_e": {"B145": 0.02, "H146": 0.06, "mean of all atoms": 0.05}, "homo_lumo_gap_eV": {"r²SCAN+rVV10": 6.27, "HSE06-D3(BJ)": 7.17}}, {"state": "the path's start", "is": "a minimum", "energy_eV": -1.44, "lengths_Å": {"B145–Ge11": 2.13, "H146–Ge12": 1.71, "B145–H146": 1.36}, "stiff_vibrations_per_cm": [1467, 1559, 2537, 2641], "bonded_neighbours_Å": {"Ge11": "B145 2.13, Ge27 2.42, Ge23 2.42, Ge12 2.55", "Ge12": "H146 1.71, B145 2.32, Ge24 2.41, Ge28 2.41, Ge11 2.55", "B145": "H148 1.20, H147 1.20, H146 1.36, Ge11 2.13, Ge12 2.32", "H146": "B145 1.36, Ge12 1.71"}, "loewdin_charges_e": {"Ge11": 0.1, "Ge12": 0.26, "B145": -0.44, "H146": 0.1, "mean of all atoms": 0.04}, "gap_eV": {"r²SCAN+rVV10": 0.86, "HSE06-D3(BJ)": 1.24}, "dipole_e_Å": -0.16, "other_bonds_since_the_reactants": "Ge12–B145 formed"}, {"state": "the saddle", "is": "a saddle", "energy_eV": -1.31, "lengths_Å": {"B145–Ge11": 2.02, "H146–Ge12": 1.58, "B145–H146": 1.89}, "angles_deg": {"H146–B145–Ge11": 111, "B145–H146–Ge12": 89}, "imaginary_wavenumber_per_cm": 394, "stiff_vibrations_per_cm": [1901, 2564, 2677], "bonded_neighbours_Å": {"Ge11": "B145 2.02, Ge27 2.41, Ge23 2.41, Ge12 2.60", "Ge12": "H146 1.58, Ge24 2.41, Ge28 2.41, Ge11 2.60, B145 2.45", "B145": "H147 1.19, H148 1.19, Ge11 2.02, Ge12 2.45", "H146": "Ge12 1.58"}, "loewdin_charges_e": {"Ge11": 0.15, "Ge12": 0.15, "B145": -0.34, "H146": 0.04, "mean of all atoms": 0.04}, "gap_eV": {"r²SCAN+rVV10": 0.86, "HSE06-D3(BJ)": 1.24}, "dipole_e_Å": -0.14}, {"state": "the path's end", "is": "a minimum", "energy_eV": -1.45, "lengths_Å": {"B145–Ge11": 1.98, "H146–Ge12": 1.55, "B145–H146": 2.84}, "stiff_vibrations_per_cm": [1999, 2517, 2613], "bonded_neighbours_Å": {"Ge11": "B145 1.98, Ge23 2.40, Ge27 2.40, Ge12 3.01", "Ge12": "H146 1.55, B145 2.21, Ge24 2.41, Ge28 2.41, Ge11 3.01", "B145": "H147 1.20, H148 1.20, Ge11 1.98, Ge12 2.21", "H146": "Ge12 1.55"}, "loewdin_charges_e": {"Ge11": 0.39, "Ge12": 0.22, "B145": -0.55, "H146": -0.01, "mean of all atoms": 0.04}, "gap_eV": {"r²SCAN+rVV10": 0.84, "HSE06-D3(BJ)": 1.23}, "dipole_e_Å": -0.22, "other_bonds_since_the_reactants": "Ge12–B145 formed"}]}, "structures": {"about": "Positions in Å of the reacting groups and the atoms that hold them, with the vacuum along +z. The slab is periodic in its plane, so two bonded atoms may be printed a cell apart. The minima and saddles are r²SCAN+rVV10's.", "the path's start": "Ge11 8.20 7.69 15.38; Ge12 10.71 7.69 14.88; Ge23 7.78 5.81 13.91; Ge24 11.44 5.58 13.95; Ge27 7.78 9.57 13.91; Ge28 11.44 9.79 13.95; B145 9.65 7.68 16.94; H146 10.96 7.69 16.57; H147 9.58 6.64 17.51; H148 9.58 8.73 17.52", "the saddle": "Ge11 8.26 7.69 15.28; Ge12 10.85 7.69 15.04; Ge23 7.78 5.78 13.89; Ge24 11.44 5.61 13.95; Ge27 7.78 9.59 13.89; Ge28 11.43 9.76 13.95; B145 9.36 7.69 16.97; H146 11.21 7.69 16.57; H147 9.49 6.64 17.52; H148 9.49 8.74 17.52", "the path's end": "Ge11 8.24 7.68 15.26; Ge12 11.25 7.69 15.28; Ge23 7.74 5.77 13.89; Ge24 11.47 5.69 13.96; Ge27 7.74 9.60 13.89; Ge28 11.47 9.69 13.96; B145 9.57 7.69 16.72; H146 12.39 7.69 16.33; H147 9.69 6.64 17.29; H148 9.69 8.73 17.29"}, "run_times": ["relaxations with the learned potential PET-MAD and D3(BJ) (144 atoms): 39 s on 8 vCPUs (AMD EPYC).", "r²SCAN+rVV10 relaxation in our DFT code, with the learned potential PET-MAD choosing the steps, 9 runs (144 to 148 atoms): 66 to 345 s each on 16 vCPUs (AMD EPYC, Intel Xeon).", "r²SCAN+rVV10 single point in our DFT code, with a search for lower electronic states, 12 runs (144 to 148 atoms): 133 to 379 s each on 16 vCPUs (AMD EPYC, AMD EPYC 9755, Intel Xeon).", "search for the step's paths with the learned potential PET-MAD and D3(BJ), 2 runs (148 to 162 atoms): 3,536 to 4,239 s each on 16 vCPUs (AMD EPYC).", "r²SCAN+rVV10 relaxation of a molecule in our DFT code, with the learned potential PET-MAD choosing the steps (4 atoms): 18 s on 8 vCPUs (AMD EPYC).", "r²SCAN+rVV10 single point of a molecule in our DFT code, with a search for lower electronic states (4 atoms): 20 s on 8 vCPUs (AMD EPYC).", "r²SCAN+rVV10 search for saddles and their ends in our DFT code, with the learned potential PET-MAD choosing the steps (148 atoms): 729 s on 16 vCPUs (AMD EPYC).", "search for the lowest product with the learned potential PET-MAD and D3(BJ) (148 atoms): 318 s on 16 vCPUs (Intel Xeon).", "rev-vdW-DF2 single point in our DFT code, with a search for lower electronic states, 2 runs (144 to 148 atoms): 115 to 156 s each on 16 vCPUs (AMD EPYC, Intel Xeon).", "RPBE single point in our DFT code, with a search for lower electronic states, 2 runs (144 to 148 atoms): 183 to 313 s each on 16 vCPUs (AMD EPYC, Intel Xeon).", "HSE06-D3(BJ) single point in our DFT code, with a search for lower electronic states (148 atoms): 35 s on one H100.", "rev-vdW-DF2 single point of a molecule in our DFT code, with a search for lower electronic states (4 atoms): 9 s on 8 vCPUs (AMD EPYC).", "RPBE single point of a molecule in our DFT code, with a search for lower electronic states (4 atoms): 6 s on 8 vCPUs (AMD EPYC).", "HSE06-D3(BJ) single point of a molecule in our DFT code, with a search for lower electronic states (4 atoms): 12 s on 8 vCPUs (AMD EPYC).", "HSE06-D3(BJ) single point in our DFT code, with a search for lower electronic states (144 atoms): 700 s on 16 vCPUs (AMD EPYC 9R45).", "rev-vdW-DF2 single points on 3 structures in our DFT code, with a search for lower electronic states (148 atoms): 860 s on 16 vCPUs (Intel Xeon).", "RPBE single points on 3 structures in our DFT code, with a search for lower electronic states (148 atoms): 776 s on 16 vCPUs (Intel Xeon).", "HSE06-D3(BJ) single points on 3 structures in our DFT code, with a search for lower electronic states (148 atoms): 4,510 s on 16 vCPUs (Intel Xeon).", "r²SCAN+rVV10 force constants by finite differences in our DFT code, 4 runs (144 to 148 atoms): 1,045 to 2,974 s each on 16 vCPUs (Intel Xeon).", "r²SCAN+rVV10 force constants by finite differences in our DFT code (4 atoms): 39 s on 8 vCPUs (AMD EPYC)."]}